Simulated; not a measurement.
{"formula": "Sr2InAs2", "space_group": "Cmc2_1", "property": "optical response and colour of a metal", "method": {"name": "r²SCAN+rVV10", "program": "dft", "known_error": "In our tests on 21 metals, its reflectance near 633 nm missed the measured one by 4 percentage points in the median, but by 19 to 28 in copper, TiN and AuAl₂, and in an earlier test by 38 in VN."}, "notes": ["The spectrum is that of independent particles, without local fields or spin–orbit coupling. The free electrons' damping isn't calculated, but taken as 0.1 eV. The transitions between bands are smeared by 0.1 eV, and their lifetimes, which would smooth peaks and dips, are left out.", "A reflectance is a flat surface's at normal incidence, and the colour is that of its mirror reflection in daylight. They and ε are means over polarisations. The film is free-standing and has that mean ε, and the sunlight is AM1.5G. The sphere is far smaller than the wavelength, and a value for a range is a mean over photon energy.", "The lowest plasmon is taken as the first energy at which ε₁ rises through zero with an ε₂ under 2, or under 5 if that zero is sharp. The strongest peak of energy loss can lie far higher. Over 8 eV ε₁ often grazes zero, so the plasmon can be many eV wide, and another zero could have counted. Its energy hasn't been tested against measurement."], "values": {"unscreened_plasma_energy_of_free_electrons_eV": 1.94, "least_unscreened_plasma_energy_over_polarisations_eV": 1.03, "polarisation_of_plasmon_and_onset": "along c", "lowest_plasmon_eV": 12.22, "interband_onset_eV": null, "reflectance_percent": {"450 nm": 35, "550 nm": 31, "633 nm": 30, "650 nm": 31}, "permittivity_at_633_nm": {"ε1": 8.9, "ε2": 5.7}, "interband_ε2": {"0.5 eV": 3.5, "0.75 eV": 3.2, "1 eV": 3.0, "1.25 eV": 4.8, "1.5 eV": 5.9, "2 eV": 5.5, "3 eV": 11, "5 eV": 7.5}, "colour_CIELAB": {"L*": 63, "a*": 0, "b*": -6, "C*": 6}, "sunlight_absorbed_by_an_opaque_piece_percent": 67, "daylight_through_a_10_nm_film_percent": 50, "width_of_hyperbolic_range_eV": 0.39, "absorption_of_a_small_sphere_in_water_um2_per_um3": {"400 to 700 nm": 8.7, "700 to 1350 nm": 4.2}, "mean_interband_ε2_from_800_to_2500_nm": 4.0}, "structure": {"cell": {"a": 4.314, "b": 16.565, "c": 8.499}, "sites": [["Sr", "4a", 0, 0.0406, 0], ["Sr", "4a", 0, 0.1927, 0.3758], ["In", "4a", 0, 0.4009, 0.1614], ["As", "4a", 0, 0.1852, 0.7606], ["As", "4a", 0, 0.4488, 0.7849]], "relaxed_in": "r²SCAN+rVV10", "starting_structure": "a calculated one from the Alexandria database"}, "ground_state": {"method": "r²SCAN+rVV10", "program": "dft", "energy_above_hull_meV_per_atom": 127, "magnetic_order": "none"}, "notes_on_the_results": {"notes": ["The free electrons' plasma energy is 1.94 eV (1.0 along a, 1.3 along b and 2.9 along c). The plasmon is given for light polarised along c, where the crystal conducts best. That polarisation's ε₁ first rises through zero at 0.86 eV, but with an ε₂ of 3.1 that is too damped to count as a plasmon. With such a loss a zero counts only if its width is under a fifth of its energy, and this one's width is 0.19 eV, which depends on the assumed damping. The lowest zero that is sharp, or has little loss, is the plasmon at 12.22 eV.", "Up to 8 eV, the mean ε₂ of the transitions between bands has a local peak of 13 at 3.8 eV. For light polarised along c, the ε₂ of the transitions between bands is already over 1 at 0.3 eV, the lowest energy that is looked at, so no onset is given. A clear window, in which it stays under 1 just above the plasmon, is looked for only where the plasmon lies under 5 eV.", "At 633 nm, by axis, ε is 12 + 6.4i along a, 11 + 5.7i along b and 3.6 + 4.9i along c. Depending on the polarisation, it reflects 35% along a, 32% along b and 23% along c, a contrast of 11 points by the unrounded values.", "Between 0.5 and 5 eV, a small sphere of it in water absorbs with its most prominent peak at 0.77 eV, where its cross-section for each volume is 8.2 μm² per μm³ and ε is −3.0 + 3.7i for the polarisation that absorbs most. By 5 eV that cross-section has risen further, to 68. The sphere's plasmon needs ε₁ near −3.5 and a small ε₂.", "From 0.35 eV to 0.74 eV the crystal is hyperbolic: ε₁ is negative for one polarisation and positive for another, and in both larger in size than ε₂. The loss matters least at 0.42 eV, where ε is 5.5 + 2.0i along a, 8.8 + 8.7i along b and −34 + 13i along c. Its lower end is set by the positive ε₁, and just beyond it ε is 2.9 + 3.3i along a. Its upper end is set by the negative ε₁, and just beyond it ε is −3.8 + 3.9i along c."]}, "run_times": {"this_property": ["r²SCAN+rVV10 single point with independent-particle optics (10 atoms, 192 k-points, 96-point k-mesh for the optics, 166 bands, k·p interpolation between the k-points): 2.5 min on 4 vCPUs (AMD EPYC)."]}}